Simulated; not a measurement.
{"formula": "ZrCo4Rh", "space_group": "F-43m", "property": "magnetic ground state among collinear orders", "method": {"name": "r²SCAN", "program": "dft", "known_error": "On metals of V to Ni other than oxides and halides in our tests, it told rightly whether a magnet has a net moment or is an antiferromagnet in 82 of 96, made strong magnets' net moments 14% too large on average, and gave moments to 13 of 22 that have no magnetic order. Its competing phases and elements may have used any of our builds. Put on one zero, their energies agreed within 0.13 meV per atom in nine of ten, but about one magnetic run in fifty ended in another state."}, "notes": ["The moments are spins alone, and a site's is that within a sphere whose radius is about 0.4 of its atom's shortest bond.", "Moments that are too large can reverse the polarisation's sign, as they do in iron.", "r²SCAN puts the magnetic metals Cr, Fe and Co too low in energy beside many of their compounds, so one that has been made can seem unstable, most of all where that element is among its competing phases.", "In our tests r²SCAN made most magnetic metals' net moments too large, a few by over half. A weak moment can be several times too large, and even a large one may not be real."], "caution": "Some of these results are doubtful; see the notes after them.", "structure": {"cell": {"a": 6.768}, "sites": [["Zr", "4a", 0, 0, 0], ["Co", "16e", 0.625, 0.625, 0.625], ["Rh", "4c", 0.25, 0.25, 0.25]], "relaxed_in": "r²SCAN", "starting_structure": "a calculated one from the Alexandria database"}, "values": {"magnetic_order": "ferromagnetic", "kind_of_order_is_decided_in_this_method": true, "net_moment_μB_per_formula_unit": 7.13, "magnetisation_T": 1.07, "site_moments_μB": {"Zr": -0.35, "Co": 1.88, "Rh": 0.73}, "spin_polarisation_at_fermi_level_percent": -39, "list_of_orders": [{"order": "parallel spins", "energy_meV_per_magnetic_atom": 0}, {"order": "spins opposed in 1/4 of the Co–Co pairs at 2.39 Å and half of the Co–Rh pairs at 2.81 Å (0.2 μB on Rh)", "energy_meV_per_magnetic_atom": 175}, {"order": "spins opposed in 1/3 of the Co–Co pairs at 2.39 Å and 1/3 of the Co–Rh pairs at 2.81 Å (0.2 μB on Rh)", "energy_meV_per_magnetic_atom": 179}]}, "ground_state": {"method": "r²SCAN", "program": "dft", "energy_above_hull_meV_per_atom": 46}, "notes_on_the_results": {"notes": ["By their coarse meshes of k-points, the list's energies can be several meV off.", "The polarisation is averaged over about 0.1 eV, and is negative since it favours the minority spin.", "The opposed moments on Zr are too small to count in the order's name, and over 0.5 μB they would make it ferrimagnetic.", "This is the lowest state found from 12 collinear starts. The list's distances and energies, per Co, are from rougher runs with fewer k-points, on the structure relaxed from parallel spins. With the two compared states relaxed and with the full k-points, the best other state (spins opposed in 1/3 of the Co–Co pairs at 2.39 Å and 1/3 of Co–Rh at 2.81 Å) lies 152 meV per Co higher. The list leaves out further states, from +191 up.", "The ground state leaves out spin–orbit coupling, which is strong on Rh, and can change or remove the moments, and with them the order and any gap."]}}